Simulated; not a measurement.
{"formula": "K2NaGaAs2", "space_group": "Ibam", "property": "refractive index and optical absorption", "method": {"name": "r²SCAN+rVV10 by independent particles, moved to HSE06's gap, without excitons, local fields, phonons or spin–orbit coupling", "program": "dft", "known_error": "In our tests on 54 crystals with direct gaps over 1.2 eV, it missed the refractive index measured below the gap by 3% on average, while Abbe numbers were about a quarter too high, and absorption near the edge was often only half the measured."}, "notes": ["The onsets share the error of HSE06's gap. In our tests on 150 semiconductors to which it gave 1 to 4 eV, HSE06 missed the measured gap by 0.3 eV on average, and was up to about 1 eV too narrow in ionic ones.", "The remaining notes are on the crystal's structure and ground state.", "The gap in r²SCAN+rVV10 is typically 20 to 30% too narrow, by our tests."], "caution": "Some of these results are doubtful; see the notes after them.", "values": {"refractive_index_at_long_wavelengths": 2.66, "electronic_permittivity": 7.07, "refractive_index_at_589_nm": 3.26, "refractive_index_at_589_nm_by_polarisation": {"along a": 3.18, "along b": 3.22, "along c": 3.39}, "birefringence_at_long_wavelengths": 0.177, "birefringence_at_589_nm": 0.211, "abbe_number": null, "onset_of_direct_absorption_at_1_per_μm_eV": 1.85, "onset_above_band_gap_eV": 0.15, "onset_of_direct_absorption_at_10_per_μm_eV": 2.25, "direct_absorption_at_589_nm_per_μm": 3.8, "efficiency_of_an_ideal_solar_cell_0.5_μm_thick_by_direct_absorption_percent": 24.8}, "structure": {"cell": {"a": 6.671, "b": 14.743, "c": 6.535}, "sites": [["K", "8j", 0.2401, 0.1727, 0], ["Na", "4a", 0, 0, 0.25], ["Ga", "4b", 0.5, 0, 0.25], ["As", "8j", 0.2032, 0.4046, 0]], "relaxed_in": "r²SCAN+rVV10", "starting_structure": "a measured one from the Crystallography Open Database"}, "ground_state": {"method": "r²SCAN+rVV10", "program": "dft", "energy_above_hull_meV_per_atom": 0, "magnetic_order": "none"}, "notes_on_the_results": {"notes": ["Every transition is moved up by 0.25 eV, which makes the least direct gap 1.70 eV, as in HSE06. That is also its band gap.", "The transition across r²SCAN+rVV10's least direct gap, at Γ, is allowed: its Kane energy 2|p|²/m is 2.70 eV, as a mean over polarisations (8.1 along a, 0.00 along b and 0.00 along c).", "Some polarisation reaches 1 per μm at 1.73 eV, and at 1.98 eV all of them do, a spread of 0.26 eV. By axis, it is first reached at 1.73 eV along a, 1.98 eV along b and 1.88 eV along c.", "Up to 9 eV, the mean ε₂, smoothed, has a peak of 14 at 4.2 eV.", "Light of 589 nm lies above the direct gap, so the index there is the real part of a complex one, which we haven't tested and which can change fast with the wavelength. The mean index rises by 0.1749 from 656 to 486 nm, for an Abbe number of 13.0, which doesn't count, since the crystal absorbs at or near those wavelengths.", "Sunlight (AM1.5G) offers 22.5 mA/cm² above the band gap of 1.70 eV, of which a film 500 nm thick on a mirror, with no reflection at its front, absorbs 19.3. With only the radiative loss of a perfect absorber with that gap, a film's efficiency would be 24.8%."]}, "run_times": {"this_property": ["HSE06 single point with band energies (12 atoms, 48 k-points, bands at 6 k-points): 28 s on 16 vCPUs (AMD EPYC).", "r²SCAN+rVV10 single point with independent-particle optics, 2 runs (12 atoms, 72 k-points): 39 s (1 k-point for the optics, 19 empty bands) and 7.9 min (58 empty bands) on 4 vCPUs (AMD EPYC).", "Together these used 42 vCPU-minutes."]}}